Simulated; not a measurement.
{"formula": "ScSnNbO6", "space_group": "P4_2nm", "property": "phonon spectrum", "method": {"name": "harmonic phonons by finite displacements in r²SCAN", "program": "The DFT code for the forces and phonopy 4.13 for the interpolation, with our own scripts for the force constants and sums", "known_error": "In our tests of r²SCAN on insulators without moments, the highest optical frequency at Γ, without any longitudinal shift, was typically 1.3% from the measured one (91 crystals) and the entropy at 298 K 1.2% (62), with nine in ten within about 6 and 4%, but one soft polar mode was 30% too low."}, "notes": ["The force constants are from frozen waves at 6 distinct wavevectors, on a superlattice that is at least 9 Å across.", "The LO–TO splitting is from Born charges and ε∞ found by perturbation theory with r²SCAN.", "On a superlattice under 10 Å across the displacements may be off by 5% or more, since it has few of the long waves on which they rest.", "The sums over the modes are given whether or not the crystal survives to each temperature, and leave out anharmonicity and thermal expansion.", "An instability between the calculated wavevectors could be missed, as could a weak one to a uniform strain.", "The Debye temperature is that of a Debye spectrum with the same mean frequency, and can lie far from the usual one, which rests on the sound waves.", "The dispersion's lines are in the reciprocal axes of the conventional cell, and run from Γ up to the wave that doubles the primitive cell. A point with * is interpolated, which is least sure for the lowest branches, and can make a real mode imaginary. At ζ = 0 the longitudinal modes have their shift for that direction. On a superlattice under 10 Å across, a low mode with * can be off by half or more, as one was in our test of HfVGe.", "The values leave out spin–orbit coupling.", "The remaining notes are on the crystal's structure and ground state.", "The gap in r²SCAN is typically 20 to 30% too narrow, by our tests."], "values": {"has_imaginary_modes": false, "highest_frequency_cm-1": 806, "optical_frequencies_at_gamma_cm-1": [83, 83, 128, 130, 130, 151, 195, 219, 219, 222, 222, 226, 252, 254, 254, 276, 276, 291, 291, 293, 317, 320, 320, 326, 328, 349, 376, 402, 402, 404, 428, 428, 453, 456, 456, 465, 465, 498, 511, 511, 538, 542, 597, 597, 598, 598, 662, 667, 710, 779, 806], "frequencies_at_zone_boundary_cm-1": {"Z": [60, 60, 68, 68, 128, 128, 148, 148, 151, 151, 204, 204, 220, 220, 224, 224, 261, 261, 279, 279, 283, 283, 303, 303, 311, 311, 359, 359, 393, 393, 404, 404, 422, 422, 456, 456, 464, 464, 473, 473, 512, 512, 540, 540, 597, 597, 598, 598, 654, 654, 723, 723, 797, 797], "M": [74, 74, 81, 81, 109, 109, 118, 118, 179, 179, 218, 218, 236, 236, 241, 241, 264, 264, 282, 282, 304, 304, 307, 307, 325, 325, 345, 345, 366, 366, 396, 396, 419, 419, 433, 433, 451, 451, 470, 470, 490, 490, 498, 498, 522, 522, 601, 601, 678, 678, 729, 729, 785, 785], "A": [77, 77, 85, 85, 98, 98, 175, 178, 191, 191, 216, 222, 226, 226, 237, 243, 247, 247, 251, 251, 262, 267, 303, 310, 360, 360, 364, 367, 368, 368, 398, 416, 417, 417, 438, 438, 444, 460, 460, 460, 473, 485, 485, 512, 525, 525, 601, 601, 668, 684, 730, 733, 777, 791], "X": [109, 109, 140, 140, 146, 146, 160, 160, 161, 161, 182, 182, 225, 225, 237, 237, 241, 241, 271, 271, 286, 286, 315, 315, 322, 322, 361, 361, 372, 372, 397, 397, 411, 411, 434, 434, 465, 465, 488, 488, 492, 492, 539, 539, 595, 595, 617, 617, 648, 648, 729, 729, 797, 797], "R": [114, 114, 124, 124, 156, 156, 161, 161, 171, 171, 195, 195, 226, 226, 243, 243, 247, 247, 254, 254, 284, 284, 288, 288, 322, 322, 357, 357, 377, 377, 397, 397, 415, 415, 438, 438, 468, 468, 473, 473, 505, 505, 545, 545, 593, 593, 617, 617, 642, 642, 737, 737, 791, 791]}, "dispersion_cm-1": {"(ζ, 0, 0)": {"ζ = 0": [0, 0, 0, 83, 83, 128, 130, 131, 151, 195, 219, 221, 222, 226, 245, 252, 254, 275, 276, 289, 291, 293, 309, 317, 320, 326, 328, 349, 374, 376, 402, 404, 405, 428, 430, 453, 456, 457, 465, 497, 498, 511, 538, 542, 568, 597, 598, 598, 662, 667, 710, 776, 779, 806], "ζ = 1/4*": [67, 100, 104, 105, 115, 122, 139, 143, 157, 189, 199, 214, 214, 220, 236, 241, 251, 269, 276, 285, 288, 297, 302, 305, 324, 343, 344, 356, 368, 380, 388, 404, 408, 419, 429, 446, 459, 461, 481, 486, 493, 507, 528, 554, 566, 595, 604, 613, 659, 669, 703, 759, 790, 802], "ζ = 1/2": [109, 109, 140, 140, 146, 146, 160, 160, 161, 161, 182, 182, 225, 225, 237, 237, 241, 241, 271, 271, 286, 286, 315, 315, 322, 322, 361, 361, 372, 372, 397, 397, 411, 411, 434, 434, 465, 465, 488, 488, 492, 492, 539, 539, 595, 595, 617, 617, 648, 648, 729, 729, 797, 797]}, "(ζ, ζ, 0)": {"ζ = 0": [0, 0, 0, 83, 83, 128, 130, 131, 151, 195, 219, 221, 222, 226, 245, 252, 254, 275, 276, 289, 291, 293, 309, 317, 320, 326, 328, 349, 374, 376, 402, 404, 405, 428, 430, 453, 456, 457, 465, 497, 498, 511, 538, 542, 568, 597, 598, 598, 662, 667, 710, 776, 779, 806], "ζ = 1/4*": [69, 85, 87, 116, 128, 143, 148, 156, 160, 181, 191, 197, 222, 231, 238, 242, 266, 266, 271, 274, 276, 283, 309, 322, 324, 338, 352, 354, 361, 381, 382, 401, 415, 417, 433, 438, 452, 468, 468, 481, 486, 516, 519, 532, 560, 584, 597, 611, 643, 686, 711, 755, 790, 801], "ζ = 1/2": [74, 74, 81, 81, 109, 109, 118, 118, 179, 179, 218, 218, 236, 236, 241, 241, 264, 264, 282, 282, 304, 304, 307, 307, 325, 325, 345, 345, 366, 366, 396, 396, 419, 419, 433, 433, 451, 451, 470, 470, 490, 490, 498, 498, 522, 522, 601, 601, 678, 678, 729, 729, 785, 785]}, "(0, 0, ζ)": {"ζ = 0": [0, 0, 0, 83, 83, 128, 130, 130, 151, 195, 219, 219, 222, 222, 226, 252, 254, 254, 276, 276, 291, 291, 296, 317, 320, 320, 326, 348, 376, 402, 402, 404, 428, 428, 453, 456, 456, 465, 465, 496, 511, 511, 530, 542, 597, 597, 598, 598, 655, 662, 710, 732, 785, 806], "ζ = 1/4*": [36, 36, 78, 80, 80, 129, 129, 134, 167, 175, 212, 212, 220, 220, 224, 248, 259, 259, 270, 279, 279, 295, 295, 306, 317, 317, 343, 358, 383, 401, 403, 403, 425, 425, 456, 456, 459, 464, 464, 489, 512, 512, 534, 542, 597, 597, 598, 598, 654, 658, 714, 730, 789, 803], "ζ = 1/2": [60, 60, 68, 68, 128, 128, 148, 148, 151, 151, 204, 204, 220, 220, 224, 224, 261, 261, 279, 279, 283, 283, 303, 303, 311, 311, 359, 359, 393, 393, 404, 404, 422, 422, 456, 456, 464, 464, 473, 473, 512, 512, 540, 540, 597, 597, 598, 598, 654, 654, 723, 723, 797, 797]}}, "density_of_states": {"bin_width_cm-1": 50, "percent_of_modes": [0, 4, 9, 8, 10, 11, 7, 9, 9, 9, 6, 3, 4, 3, 3, 4, 0]}, "mean_frequency_cm-1": 373, "mean_frequency_by_element_cm-1": {"Sc": 270, "Sn": 205, "Nb": 237, "O": 440}, "debye_temperature_of_the_mean_frequency_K": 715, "widest_gap_cm-1": 18, "branch_groups": [{"branches": 48, "range_cm-1": [0, 618], "kinetic_energy_percent": {"O": 63, "Sn": 12, "Sc": 12, "Nb": 12}}, {"branches": 2, "range_cm-1": [636, 686], "kinetic_energy_percent": {"O": 96}}, {"branches": 4, "range_cm-1": [703, 806], "kinetic_energy_percent": {"O": 94}}], "zero_point_energy_meV_per_atom": 69.3, "vibrational_free_energy_meV_per_atom": {"50 K": 69, "100 K": 68, "200 K": 61, "298 K": 46, "600 K": -34, "1000 K": -196}, "vibrational_entropy_J_per_K_mol_atoms": {"50 K": 0.8, "100 K": 3.6, "200 K": 10.9, "298 K": 17.6, "600 K": 32.5, "1000 K": 44.6}, "isochoric_heat_capacity_J_per_K_mol_atoms": {"50 K": 2.0, "100 K": 6.8, "200 K": 14.6, "298 K": 18.8, "600 K": 23.0, "1000 K": 24.2}, "isochoric_specific_heat_at_298_K_J_per_g_K": 0.479, "mean_on_site_force_constant_N_per_m": {"Sc": 230, "Sn": 400, "Nb": 418, "O": 212}, "rms_displacement_along_one_axis_at_298_K_Å": {"Sc": 0.068, "Sn": 0.058, "Nb": 0.061, "O": 0.075}, "rms_displacement_along_one_axis_at_0_K_Å": {"Sc": 0.042, "Sn": 0.03, "Nb": 0.033, "O": 0.054}, "rms_displacement_by_axis_at_298_K_Å": {"Sc": {"c": 0.059, "perpendicular to c": 0.073}, "Sn": {"c": 0.052, "perpendicular to c": 0.061}, "Nb": {"c": 0.053, "perpendicular to c": 0.065}, "O": {"c": 0.068, "perpendicular to c": 0.078}}}, "structure": {"cell": {"a": 4.772, "c": 9.456}, "sites": [["Sc", "2a", 0, 0, 0], ["Sn", "2a", 0, 0, 0.3318], ["Nb", "2a", 0, 0, 0.668], ["O", "4c", 0.1896, 0.1896, 0.5033], ["O", "4c", 0.1944, 0.1944, 0.8227], ["O", "4c", 0.2032, 0.2032, 0.1692]], "relaxed_in": "r²SCAN", "starting_structure": "a calculated one from the Alexandria database"}, "ground_state": {"method": "r²SCAN", "program": "dft", "energy_above_hull_meV_per_atom": 47, "magnetic_order": "none"}, "notes_on_the_results": {"notes": ["The optical frequencies at Γ are without the shift of the longitudinal modes, which takes none above the highest.", "The zone's boundary is listed only where a wave doubles the cell. The softest mode there has 38% of its kinetic energy on Sn, 37% on Nb and 16% on O, and moves the atoms mostly perpendicular to c. Nb moves furthest."]}, "run_times": {"this_property": ["r²SCAN single point, 19 runs (18 atoms, 64 k-points): 16 to 25 s each on 4 vCPUs (AMD EPYC), summing to 6.9 min.", "r²SCAN single point, 56 runs (36 atoms, 32 k-points): 12 to 23 s each on 16 vCPUs (AMD EPYC), summing to 16 min.", "r²SCAN DFPT permittivity and Born charges with their ground state (18 atoms, 64 k-points, further k-points of its own for the field's response): 15 s on 16 vCPUs (AMD EPYC).", "phonopy, phonon spectrum and thermal properties from given force constants (18 atoms): 3 s on 4 vCPUs (AMD EPYC).", "phonopy, phonon density of states from given force constants (18 atoms): 1 s on 4 vCPUs (AMD EPYC).", "phonopy, phonon dispersion from given force constants (18 atoms): 2 s on 4 vCPUs (AMD EPYC).", "Together these used 4.9 vCPU-hours."]}}